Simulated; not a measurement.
{"formula": "C14H12N2O4S", "space_group": "P2_1", "property": "electric field gradients and quadrupole couplings", "method": {"name": "r²SCAN+rVV10", "program": "dft", "known_error": "In our tests on 74 crystals, 83 quadrupole couplings of various elements lay typically 10% from the measured ones, and within 25% four times in five, though small ones can be far off."}, "notes": ["The gradients are for atoms at rest. Vzz is the tensor's principal value of largest size. A coupling is the size of eQVzz/h, for the isotope's tabulated quadrupole moment Q (Stone, IAEA, INDC(NDS)-0833, 2021). A site's number counts its element's sites in the structure's order.", "Our tests had no ²H, and no ¹⁴N in a molecule. Where water or a CH₃, NH₃ or NH₄ group turns, a measured coupling is an average, and can be far smaller.", "The remaining notes are on the crystal's structure and ground state.", "In a crystal of molecules, the gap in r²SCAN+rVV10 was typically 35 to 45% narrower than by G₀W₀ in our tests."], "caution": "Some of these results are doubtful; see the notes after them.", "structure": {"cell": {"a": 6.658, "b": 7.257, "c": 13.542, "beta": 96.06}, "sites": [["C", "2a", 0.0291, 0, 0.0175], ["C", "2a", 0.1718, 0.1995, 0.6422], ["C", "2a", 0.1979, 0.3865, 0.661], ["C", "2a", 0.203, 0.9227, 0.082], ["C", "2a", 0.2041, 0.0778, 0.7212], ["C", "2a", 0.2486, 0.9713, 0.1881], ["C", "2a", 0.2479, 0.4577, 0.7551], ["C", "2a", 0.2646, 0.1478, 0.8156], ["C", "2a", 0.2667, 0.829, 0.2576], ["C", "2a", 0.2724, 0.1537, 0.2199], ["C", "2a", 0.2849, 0.336, 0.8338], ["C", "2a", 0.3069, 0.868, 0.3583], ["C", "2a", 0.3144, 0.1925, 0.3204], ["C", "2a", 0.3314, 0.0499, 0.3897], ["H", "2a", 0.0433, 0.4132, 0.0409], ["H", "2a", 0.0655, 0.6015, 0.9513], ["H", "2a", 0.124, 0.1514, 0.568], ["H", "2a", 0.1846, 0.9311, 0.7093], ["H", "2a", 0.2486, 0.7848, 0.0625], ["H", "2a", 0.2499, 0.6871, 0.2325], ["H", "2a", 0.2645, 0.2636, 0.1655], ["H", "2a", 0.2648, 0.6042, 0.7665], ["H", "2a", 0.3176, 0.7568, 0.4121], ["H", "2a", 0.3341, 0.3339, 0.3452], ["H", "2a", 0.3327, 0.3871, 0.9078], ["H", "2a", 0.3656, 0.081, 0.468], ["O", "2a", 0.1692, 0.4484, 0.4932], ["O", "2a", 0.1718, 0.68, 0.594], ["O", "2a", 0.2703, 0.8094, 0.8801], ["O", "2a", 0.4415, 0.5126, 0.0635], ["N", "2a", 0.1769, 0.5145, 0.5769], ["N", "2a", 0.2341, 0.0683, 0.007], ["S", "2a", 0.3442, 0.9897, 0.9108]], "relaxed_in": "r²SCAN+rVV10", "starting_structure": "a measured one from the Crystallography Open Database"}, "values": {"sites": {"C1": {"Vzz_1e21_V_per_m2": 3.23, "asymmetry": 0.52}, "C2": {"Vzz_1e21_V_per_m2": 3.34, "asymmetry": 0.24}, "C3": {"Vzz_1e21_V_per_m2": -3.26, "asymmetry": 0.5}, "C4": {"Vzz_1e21_V_per_m2": 3.42, "asymmetry": 0.36}, "C5": {"Vzz_1e21_V_per_m2": 3.19, "asymmetry": 0.31}, "C6": {"Vzz_1e21_V_per_m2": 2.44, "asymmetry": 0.64}, "C7": {"Vzz_1e21_V_per_m2": 3.59, "asymmetry": 0.31}, "C8": {"Vzz_1e21_V_per_m2": -2.4, "asymmetry": 0.29}, "C9": {"Vzz_1e21_V_per_m2": 2.59, "asymmetry": 0.23}, "C10": {"Vzz_1e21_V_per_m2": 2.86, "asymmetry": 0.12}, "C11": {"Vzz_1e21_V_per_m2": 3.16, "asymmetry": 0.27}, "C12": {"Vzz_1e21_V_per_m2": 3.07, "asymmetry": 0.07}, "C13": {"Vzz_1e21_V_per_m2": 3.15, "asymmetry": 0.09}, "C14": {"Vzz_1e21_V_per_m2": 2.86, "asymmetry": 0.17}, "H1": {"Vzz_1e21_V_per_m2": 2.82, "asymmetry": 0.05, "isotope": "2H", "quadrupole_coupling_size_MHz": 0.195, "highest_NQR_line_MHz": 0.148}, "H2": {"Vzz_1e21_V_per_m2": 2.74, "asymmetry": 0.05, "isotope": "2H", "quadrupole_coupling_size_MHz": 0.189, "highest_NQR_line_MHz": 0.144}, "H3": {"Vzz_1e21_V_per_m2": 2.87, "asymmetry": 0.04, "isotope": "2H", "quadrupole_coupling_size_MHz": 0.199, "highest_NQR_line_MHz": 0.151}, "H4": {"Vzz_1e21_V_per_m2": 2.79, "asymmetry": 0.05, "isotope": "2H", "quadrupole_coupling_size_MHz": 0.193, "highest_NQR_line_MHz": 0.147}, "H5": {"Vzz_1e21_V_per_m2": 2.66, "asymmetry": 0.09, "isotope": "2H", "quadrupole_coupling_size_MHz": 0.183, "highest_NQR_line_MHz": 0.142}, "H6": {"Vzz_1e21_V_per_m2": 2.86, "asymmetry": 0.07, "isotope": "2H", "quadrupole_coupling_size_MHz": 0.198, "highest_NQR_line_MHz": 0.152}, "H7": {"Vzz_1e21_V_per_m2": 2.85, "asymmetry": 0.06, "isotope": "2H", "quadrupole_coupling_size_MHz": 0.197, "highest_NQR_line_MHz": 0.151}, "H8": {"Vzz_1e21_V_per_m2": 2.82, "asymmetry": 0.04, "isotope": "2H", "quadrupole_coupling_size_MHz": 0.195, "highest_NQR_line_MHz": 0.148}, "H9": {"Vzz_1e21_V_per_m2": 2.85, "asymmetry": 0.06, "isotope": "2H", "quadrupole_coupling_size_MHz": 0.197, "highest_NQR_line_MHz": 0.15}, "H10": {"Vzz_1e21_V_per_m2": 2.89, "asymmetry": 0.06, "isotope": "2H", "quadrupole_coupling_size_MHz": 0.2, "highest_NQR_line_MHz": 0.153}, "H11": {"Vzz_1e21_V_per_m2": 2.72, "asymmetry": 0.05, "isotope": "2H", "quadrupole_coupling_size_MHz": 0.188, "highest_NQR_line_MHz": 0.143}, "H12": {"Vzz_1e21_V_per_m2": 2.9, "asymmetry": 0.05, "isotope": "2H", "quadrupole_coupling_size_MHz": 0.201, "highest_NQR_line_MHz": 0.153}, "O1": {"Vzz_1e21_V_per_m2": -22.4, "asymmetry": 0.63, "isotope": "17O", "quadrupole_coupling_size_MHz": 13.9, "highest_NQR_line_MHz": 3.89}, "O2": {"Vzz_1e21_V_per_m2": -22.3, "asymmetry": 0.63, "isotope": "17O", "quadrupole_coupling_size_MHz": 13.8, "highest_NQR_line_MHz": 3.89}, "O3": {"Vzz_1e21_V_per_m2": 11.5, "asymmetry": 0.11, "isotope": "17O", "quadrupole_coupling_size_MHz": 7.14, "highest_NQR_line_MHz": 2.14}, "O4": {"Vzz_1e21_V_per_m2": 12.0, "asymmetry": 0.06, "isotope": "17O", "quadrupole_coupling_size_MHz": 7.45, "highest_NQR_line_MHz": 2.23}, "N1": {"Vzz_1e21_V_per_m2": -2.47, "asymmetry": 0.03, "Vzz_axis": "at 62° to its shortest bond (to O)", "isotope": "14N", "quadrupole_coupling_size_MHz": 1.22, "highest_NQR_line_MHz": 0.923}, "N2": {"Vzz_1e21_V_per_m2": 7.61, "asymmetry": 0.84, "Vzz_axis": "at 41° to its shortest bond (to C)", "isotope": "14N", "quadrupole_coupling_size_MHz": 3.76, "highest_NQR_line_MHz": 3.61}, "S": {"Vzz_1e21_V_per_m2": 3.15, "asymmetry": 0.07, "isotope": "33S", "quadrupole_coupling_size_MHz": 5.29, "highest_NQR_line_MHz": 2.65}}}, "ground_state": {"method": "r²SCAN+rVV10", "program": "dft", "energy_above_hull_meV_per_atom": 372, "magnetic_order": "none"}, "notes_on_the_results": {"notes": ["By Löwdin's projections, N1's p orbital along the axis of Vzz holds 1.13 electrons, and the two across it 1.06 each on average; N2's p orbital along the axis of Vzz holds 1.09 electrons, and the two across it 1.44 each on average. These counts move charge from anions to cations, so they compare only between sites with like neighbours, and to about 0.03 electron. In our tests such counts followed large changes of a gradient, but not always those of about 10%.", "Where the asymmetry is near 1, Vzz's sign and axis say little."]}, "run_times": {"this_property": ["r²SCAN+rVV10 single point with electric field gradients (66 atoms, 75 k-points): 76 s on 16 vCPUs (Intel Xeon).", "r²SCAN+rVV10 single point (66 atoms, 75 k-points): 74 s on 16 vCPUs (Intel Xeon).", "Together these used 40 vCPU-minutes."]}}